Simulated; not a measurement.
{"formula": "Sr3Ta4O12F2", "space_group": "R-3m", "property": "phonon spectrum", "method": {"name": "harmonic phonons by finite displacements in r²SCAN", "program": "Our DFT code for the forces and phonopy 4.13 for the interpolation, with our own scripts for the force constants and sums", "known_error": "In our tests of r²SCAN, 11 of 136 crystals with a measured structure had an imaginary mode, and in 7 crystals whose lowest mode was at 20i to 73i cm⁻¹, VASP's lay within 9 cm⁻¹ of it."}, "notes": ["The force constants are from frozen waves at 4 distinct wavevectors, on a superlattice that is at least 14 Å across.", "The LO–TO splitting is from Born charges and ε∞ found by perturbation theory in our DFT code with r²SCAN.", "The zone's boundary is listed only where a wave doubles the cell.", "The dispersion's lines are in the reciprocal axes of the conventional cell, and run from Γ up to the wave that doubles the primitive cell. A point with * is interpolated, which is least sure for the lowest branches, and can make a real mode imaginary. At ζ = 0 the longitudinal modes have their shift for that direction.", "A negative frequency is an imaginary one.", "Wavevectors q are in the reciprocal axes of the conventional cell.", "The values leave out spin–orbit coupling.", "The remaining notes are on the crystal's structure and ground state.", "In a wide-gap oxide of Ti, V, Nb, Ta, Mo or W, the gap in r²SCAN is typically 0 to 15% below the measured edge of absorption, by our tests."], "caution": "Some of these results are doubtful; see the notes after them.", "values": {"has_imaginary_modes": true, "most_imaginary_frequency_cm-1": -19, "most_imaginary_at": "Γ", "highest_frequency_cm-1": 891, "optical_frequencies_at_gamma_cm-1": [-19, 29, 29, 57, 57, 89, 89, 92, 92, 113, 113, 125, 132, 132, 161, 167, 167, 217, 232, 232, 250, 257, 257, 261, 271, 286, 286, 299, 304, 310, 310, 321, 321, 321, 347, 353, 353, 358, 358, 365, 365, 401, 404, 404, 456, 469, 469, 492, 509, 509, 517, 525, 582, 582, 601, 637, 637, 877, 877, 888], "frequencies_at_zone_boundary_cm-1": {"q = (0, 0, 3/2)": [-7, 28, 28, 61, 61, 92, 100, 100, 102, 112, 112, 133, 133, 138, 143, 143, 146, 170, 170, 182, 193, 212, 212, 214, 244, 244, 261, 287, 287, 289, 306, 310, 310, 312, 344, 344, 353, 353, 353, 363, 363, 371, 371, 410, 410, 424, 437, 445, 445, 476, 488, 489, 489, 503, 601, 613, 613, 629, 629, 774, 875, 876, 876], "q = (1/2, 0, 1/2)": [17, 47, 65, 66, 80, 84, 85, 99, 113, 114, 120, 122, 129, 134, 144, 146, 162, 170, 171, 188, 206, 224, 233, 235, 252, 252, 264, 264, 275, 289, 298, 299, 303, 311, 311, 343, 355, 360, 363, 365, 369, 371, 374, 408, 422, 424, 427, 436, 446, 490, 499, 499, 509, 542, 576, 589, 610, 626, 636, 783, 865, 875, 886], "q = (0, 1/2, 1)": [21, 60, 67, 83, 89, 91, 98, 102, 111, 120, 129, 131, 132, 148, 148, 157, 157, 159, 159, 194, 194, 227, 237, 240, 246, 251, 262, 268, 270, 273, 286, 298, 309, 336, 342, 352, 353, 356, 358, 361, 364, 386, 398, 404, 414, 419, 439, 452, 452, 475, 481, 492, 495, 551, 571, 608, 614, 626, 631, 827, 830, 876, 885]}, "dispersion_cm-1": {"(ζ, 0, 0)": {"ζ = 0": [-19, 0, 0, 0, 29, 55, 57, 66, 89, 92, 92, 96, 113, 114, 125, 132, 161, 164, 167, 217, 220, 232, 233, 250, 257, 257, 261, 271, 286, 291, 299, 304, 310, 321, 321, 321, 347, 353, 353, 357, 358, 365, 365, 401, 404, 404, 456, 459, 469, 469, 492, 509, 517, 525, 576, 582, 601, 637, 637, 755, 877, 877, 888], "ζ = 3/4*": [21, 60, 66, 70, 78, 89, 93, 96, 103, 110, 110, 121, 126, 133, 139, 155, 158, 167, 167, 198, 211, 219, 220, 227, 246, 253, 265, 284, 288, 294, 295, 300, 306, 309, 317, 335, 356, 356, 358, 360, 367, 383, 383, 392, 409, 422, 433, 452, 460, 475, 489, 499, 505, 511, 593, 599, 606, 629, 636, 782, 858, 876, 889], "ζ = 3/2": [21, 60, 67, 83, 89, 91, 98, 102, 111, 120, 129, 131, 132, 148, 148, 157, 157, 159, 159, 194, 194, 227, 237, 240, 246, 251, 262, 268, 270, 273, 286, 298, 309, 336, 342, 352, 353, 356, 358, 361, 364, 386, 398, 404, 414, 419, 439, 452, 452, 475, 481, 492, 495, 551, 571, 608, 614, 626, 631, 827, 830, 876, 885]}, "(ζ, ζ, 0)": {"ζ = 0": [-19, 0, 0, 0, 29, 55, 57, 66, 89, 92, 92, 96, 113, 114, 125, 132, 161, 164, 167, 217, 220, 232, 233, 250, 257, 257, 261, 271, 286, 291, 299, 304, 310, 321, 321, 321, 347, 353, 353, 357, 358, 365, 365, 401, 404, 404, 456, 459, 469, 469, 492, 509, 517, 525, 576, 582, 601, 637, 637, 755, 877, 877, 888], "ζ = 1/3*": [58, 71, 75, 78, 88, 94, 101, 105, 112, 113, 121, 122, 125, 137, 141, 154, 164, 166, 177, 194, 220, 224, 238, 246, 248, 248, 255, 268, 281, 284, 291, 297, 302, 307, 314, 344, 357, 358, 360, 360, 375, 394, 398, 404, 410, 414, 426, 439, 466, 475, 494, 496, 504, 556, 557, 598, 617, 625, 631, 802, 842, 881, 888], "ζ = 1/2": [21, 60, 67, 83, 89, 91, 98, 102, 111, 120, 129, 131, 132, 148, 148, 157, 157, 159, 159, 194, 194, 227, 237, 240, 246, 251, 262, 268, 270, 273, 286, 298, 309, 336, 342, 352, 353, 356, 358, 361, 364, 386, 398, 404, 414, 419, 439, 452, 452, 475, 481, 492, 495, 551, 571, 608, 614, 626, 631, 827, 830, 876, 885]}, "(0, 0, ζ)": {"ζ = 0": [-19, 0, 0, 0, 29, 29, 57, 57, 89, 89, 92, 100, 113, 113, 126, 132, 132, 167, 167, 217, 221, 232, 232, 250, 257, 257, 261, 275, 286, 286, 300, 310, 310, 321, 321, 321, 332, 353, 353, 358, 358, 365, 365, 401, 404, 404, 456, 462, 469, 469, 492, 509, 509, 517, 582, 582, 601, 637, 637, 743, 877, 877, 888], "ζ = 3/4*": [-15, 23, 23, 50, 50, 81, 82, 82, 91, 106, 106, 110, 122, 122, 132, 134, 134, 167, 167, 206, 212, 216, 225, 225, 250, 250, 268, 295, 295, 297, 299, 305, 306, 306, 327, 327, 346, 356, 356, 360, 360, 366, 366, 402, 402, 409, 450, 462, 462, 468, 490, 498, 498, 511, 595, 595, 601, 636, 636, 758, 877, 877, 882], "ζ = 3/2": [-7, 28, 28, 61, 61, 92, 100, 100, 102, 112, 112, 133, 133, 138, 143, 143, 146, 170, 170, 182, 193, 212, 212, 214, 244, 244, 261, 287, 287, 289, 306, 310, 310, 312, 344, 344, 353, 353, 353, 363, 363, 371, 371, 410, 410, 424, 437, 445, 445, 476, 488, 489, 489, 503, 601, 613, 613, 629, 629, 774, 875, 876, 876]}}, "density_of_states": {"bin_width_cm-1": 50, "percent_of_modes": [2, 11, 12, 7, 8, 11, 7, 12, 6, 6, 4, 3, 5, 0, 0, 1, 1, 4], "percent_imaginary": "<0.1"}, "mean_frequency_cm-1": null, "zero_point_energy_meV_per_atom": null, "vibrational_entropy_J_per_K_mol_atoms": null, "isochoric_heat_capacity_J_per_K_mol_atoms": null}, "structure": {"cell": {"a": 7.529, "c": 18.01}, "sites": [["Sr", "9d", 0.5, 0, 0.5], ["Ta", "3b", 0, 0, 0.5], ["Ta", "9e", 0.5, 0, 0], ["O", "18h", 0.121, 0.879, 0.6892], ["O", "18h", 0.1277, 0.8723, 0.4404], ["F", "6c", 0, 0, 0.1238]], "relaxed_in": "r²SCAN", "starting_structure": "a calculated one from the Materials Project"}, "ground_state": {"method": "r²SCAN", "program": "our DFT code", "energy_above_hull_meV_per_atom": 23, "magnetic_order": "none"}, "notes_on_the_results": {"notes": ["There are imaginary modes at 2 of the 4 wavevectors that were calculated. The lowest calculated mode is 19i cm⁻¹ at Γ. It has 96% of its kinetic energy on Ta, and moves the atoms mostly perpendicular to c. Ta moves furthest. So the crystal would probably distort at 0 K, unless zero-point motion prevents it. Heat can make such a structure stable, which harmonic phonons can't show.", "The optical frequencies at Γ are without the shift of the longitudinal modes, which takes none above the highest.", "The sums over the modes don't count as values, since they need every mode to be real. With every imaginary mode taken as a real one of the same size, the sums over the zone give a mean frequency of 329 cm⁻¹, a zero-point energy of 61.2 meV per atom, and at 298 K an entropy of 22.3 and a heat capacity of 19.7 J/(K·mol of atoms). The lowest gap in the spectrum runs from 638 to 743 cm⁻¹."]}, "run_times": {"this_property": ["Our DFT code, r²SCAN single point (21 atoms, 4×4×4 k-mesh): 16 s on 4 vCPUs (AMD EPYC).", "Our DFT code, r²SCAN single point, 65 runs: from 11 s (21 atoms, 4×4×4 k-mesh) to 32 s (42 atoms, 32 k-points) on 16 vCPUs, summing to 24 min.", "Our DFT code, r²SCAN DFPT permittivity and Born charges with their ground state (21 atoms, 3×3×3 k-mesh, further k-points of its own for the field's response): 48 s on 4 vCPUs (Intel Xeon 6975P-C).", "phonopy, phonon spectrum and thermal properties from given force constants (21 atoms): 5 s on 4 vCPUs (Intel Xeon).", "phonopy, phonon density of states from given force constants (21 atoms): 2 s on 4 vCPUs (Intel Xeon).", "phonopy, phonon dispersion from given force constants (21 atoms): 2 s on 4 vCPUs (Intel Xeon).", "Together these used 6.6 vCPU-hours."]}}